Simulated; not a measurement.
{"reaction": "[Pb(H₂O)₆]²⁺ + C₂H₃O₂⁻ ⇌ [Pb(C₂H₃O₂)(H₂O)₃]⁺ + 3 H₂O", "what": "Binding of C₂H₃O₂⁻, to give Pb(II) with 1 × acetate, at a net charge of +1", "ligand": {"name": "acetate", "as_a_neutral_molecule": "C₂H₄O₂", "SMILES_without_its_movable_protons,_and_with_its_donors_numbered": "[O-:1]C(C)=[O:2]"}, "about": "An equilibrium in water at 25 °C and infinite dilution, of the sort that decides what wet etches, cleans and polishes dissolve and keep in solution. A complex here has one central atom, and is given in its lowest form found, with whatever number of bound waters that has. Ions and ligands are crossed to fill series, so many of these species would really precipitate, polymerise or react further, or form too slowly to be seen, and none of that is considered.", "series": ["Binding of C₂H₃O₂⁻, to give M(II) with 1 × acetate, at a net charge of +1", "Binding of L, with a charge of −1, to give Pb(II) with 1 × L, at a net charge of +1", "Binding of C₂H₃O₂⁻, to give Pb(II) with n × acetate, at a net charge of +2 − n"], "method": {"solvent": "There are two models of the water, both inside a continuum. The fuller one gives each solute 12 explicit outer waters, beyond any that are bound to its centre. The other has no outer waters. The continuum has no hydrogen bonds, and hydrates small or highly charged ions too weakly, so without outer waters a reaction that neutralises charge is often too favourable by many powers of ten.", "structures": "The learned potential OrbMol-v2, with a cheap continuum and corrections from DFT, searched the number of bound waters, the donors, the protons' places, the shape and the conformation. The lowest forms were then relaxed in B3LYP-D4 by PySCF, in C-PCM water with SMD's radii, with def2-SVP on H to F, def2-TZVP on heavier atoms (less the main groups' f functions), and diffuse functions on N, chalcogens and halogens. They were ranked by their free energy in ωB97M-V, the main method, less 8 kJ/mol for each bound water, which is our estimate of its gain from outer waters. The lowest was given outer waters, as were any close second and any likely form with one or two more bound waters, which may last only among outer ones. The lowest of those was then taken, by that method and the potential's vibrations, or by DFT's own where those were in doubt. It's used in every method. The model with no outer waters uses the form from which that cluster was begun, which needn't be its own lowest. Except under its clusters, a species is described below as it is with no outer waters.", "outer_waters": "The learned potential searched about 250 arrangements of the outer waters on that form, and B3LYP-D4 relaxed the whole of the likeliest cluster in which the solute keeps its protons and ligands. Its vibrations are from one-sided differences of DFT's forces, less the potential's estimate of their anharmonic error. A solute X has the chemical potential of X(H₂O)₁₂, less that of (H₂O)₁₂ at a twelfth of the liquid's concentration. One minimum so stands for the liquid's many arrangements. Bound waters may come off as it relaxes, which leaves more than 12 outer ones, and those further ones are subtracted at water's own chemical potential. The solute's conformation isn't searched again among the waters, so it may keep an inner hydrogen bond that they would really open. A free ligand, or an ion with only water's ligands, usually has the mean of two or three independent searches. Any CCSD(T) value with outer waters is ωB97M-V's, plus what CCSD(T) changes in the reaction without them, in which each proton is for this counted as H₃O⁺ less H₂O. There is none if a species has another form among the waters.", "free_energies": "All methods share the terms for nuclear motion: a rigid rotor with B3LYP-D4's unscaled harmonic vibrations, from differences of its forces, with Grimme's free-rotor entropy for modes under about 100 cm⁻¹. Small imaginary wavenumbers, which waters' nearly free turns often give, count as real. The terms include the spin's multiplicity and the symmetry number, which for a complex and its clusters is that of its donors on the nearest ideal polyhedron, halved if it's chiral and its ligand isn't. A linear complex has the whole molecule's, if that is larger. Other forms, conformers and orbital degeneracy aren't counted. Solutes are at 1 mol/L, and water is the pure liquid.", "energies": "Final energies are single points by PySCF, in the def2-TZVPD basis with density fitting, in SMD's continuum of water at 25 °C, with SMD18's radii for Br and I and at least 2 Å for each metal. Elements past Kr have def2's scalar-relativistic core potentials, and there is no other relativity, no spin–orbit coupling and no counterpoise correction. The second continuum is C-PCM, with 1.2 times the van der Waals radii (1.32 Å for H, and at least 2.4 Å for metals) and no surface tensions. The values in a vacuum are on the same structures. There most ions with two or more negative charges don't bind their last electrons, which only the basis holds in. CCSD(T) is a composite estimate of its basis limit in a vacuum, with ωB97M-V's solvation energy added: Hartree–Fock in quadruple zeta, MP2's correlation extrapolated from triple and quadruple zeta (both by PySCF), and Psi4's DLPNO-CCSD(T) less its local MP2 in triple zeta, with its normal cut-offs, but for a tight one on pairs and looser ones on triples. The bases are jun-cc-pV(n+d)Z for H, B to F and Al to Cl, cc-pwCVnZ for the d block, and aug-cc-pwCVnZ less its highest diffuse shell for the heavier p block, with core potentials from Cu on. The d block's outer cores and the heavier p block's d shells are correlated, and other cores are frozen. On 14 small reactions of ours, the local approximation was 0.014 eV (0.6% of their mean size) from canonical CCSD(T) on average, and at most 0.04 eV (3%), and bound every complex a little too weakly.", "water": "With outer waters, a water molecule's chemical potential is the step from (H₂O)₁₂ to (H₂O)₁₃, by the means of about 16 searches of each. Without them, it's that of one molecule in the continuum, at 55.34 mol/L.", "properties": "Charges, spins and Wiberg's bond orders are of ωB97M-V's orbitals in SMD, in intrinsic atomic orbitals that are built on the free atoms' Hartree–Fock orbitals. The frontier levels are that calculation's too, where the lowest empty one is often a diffuse state, and the dipole is about the centre of mass.", "tests": "Of 464 species that were searched again with twice the starts, 13 came out over 14 kJ/mol lower with outer waters, which is 2.5 powers of ten in a constant, and 13 as much higher. The largest fall was 25 kJ/mol. Of 925 searches of outer waters on ions that had several, 1 ended over 25 kJ/mol above their middle one, or the lower of two. Such a stray is left out, but wouldn't be noticed in a complex with a ligand, which nearly always has only one. In 189 reactions with no outer waters, ωB97M-V/def2-QZVPPD was 2.9 kJ/mol from the main method on average (4.2% of their free energies' mean size). In 189 reactions with no outer waters, ωB97M-V by Psi4 was 0.9 kJ/mol from the main method on average (1.3% of their free energies' mean size).", "runs": "The runs below include those on rival forms, whose warnings needn't apply to the forms that are used."}, "results": [{"model": "with 12 outer waters", "equation": "[Pb(H₂O)₆]²⁺ + C₂H₃O₂⁻ ⇌ [Pb(C₂H₃O₂)(H₂O)₃]⁺ + 3 H₂O", "known_error": "Against 553 binding constants that were measured, or follow from measured constants, ωB97M-V's values with 12 outer waters were 2.5 powers of ten off on average (50% of their mean size), with a mean error of +1.8. The other methods' average misses were: PBE0-D3(BJ) 3.3, r²SCAN-D4 2.9, CCSD(T) 2.5 (on 131). Between like-charged cases that differ only in the ion or the ligand, the 2741 changes were off by 67% of their measured mean size, and 92% of the 1754 of a power of ten or more had the right sign. Within one oxidation state, the 2708 changes were off by 67% of their measured mean size, and 92% of the 1736 of a power of ten or more had the right sign. The check of ωB97M-V, whose marks were 2 powers of ten, 50% and 85%, was missed. For the 270 with a ligand that we class, like this one, as binding by one donor, the mean error was +0.3, with a standard deviation of 1.9. For the 137 with this case's charges, the mean error was +1.3, with a standard deviation of 2.0. For the 24 with this ion, the mean error was +0.6, with a standard deviation of 2.6. For the 17 with this ligand, the mean error was +0.6, with a standard deviation of 1.3.", "scatter": "Independent searches of one solute's outer waters scatter by about 6 kJ/mol, which here is a standard deviation of about 1.4 in the value.", "log₁₀ K of binding": {"ωB97M-V": 2.5, "PBE0-D3(BJ)": 3.2, "r²SCAN-D4": 2.6}, "agreement": "The 3 methods agree in sign, and span 0.7, or 28% of ωB97M-V's value. They share the structures and the model of the water, whose errors aren't in that spread."}, {"model": "with no outer waters", "equation": "[Pb(H₂O)₆]²⁺ + C₂H₃O₂⁻ ⇌ [Pb(C₂H₃O₂)(H₂O)₃]⁺ + 3 H₂O", "known_error": "Against 553 binding constants that were measured, or follow from measured constants, ωB97M-V's values with no outer waters were 9.3 powers of ten off on average (185% of their mean size), with a mean error of +9.3. The other methods' average misses were: PBE0-D3(BJ) 10.0, r²SCAN-D4 10.1, LC-ωPBE-D3(BJ) 10.4, CCSD(T) 9.1 (on 188). Between like-charged cases that differ only in the ion or the ligand, the 2741 changes were off by 121% of their measured mean size, and 93% of the 1754 of a power of ten or more had the right sign. Within one oxidation state, the 2708 changes were off by 120% of their measured mean size, and 93% of the 1736 of a power of ten or more had the right sign. The check of ωB97M-V, whose marks were 2 powers of ten, 50% and 85%, was missed. For the 270 with a ligand that we class, like this one, as binding by one donor, the mean error was +6.9, with a standard deviation of 5.1. For the 137 with this case's charges, the mean error was +7.7, with a standard deviation of 4.2. For the 24 with this ion, the mean error was +7.2, with a standard deviation of 5.2. For the 17 with this ligand, the mean error was +5.8, with a standard deviation of 2.4.", "log₁₀ K of binding": {"ωB97M-V": 9.8, "PBE0-D3(BJ)": 9.9, "r²SCAN-D4": 9.8, "LC-ωPBE-D3(BJ)": 10.5, "CCSD(T)": 11.5}, "agreement": "The 5 methods agree in sign, and span 1.7, or 17% of ωB97M-V's value. They share the structures and the model of the water, whose errors aren't in that spread.", "in_another_continuum": {"ωB97M-V in C-PCM": 14.5}}], "free_energy's_parts_kJ_per_mol": {"ωB97M-V energy in a vacuum": -827.7, "ωB97M-V SMD solvation": 805.7, "B3LYP-D4 nuclear motion, with spin and symmetry": -33.6, "total with no outer waters": -55.7, "ωB97M-V change to the model with outer waters": 41.2, "total with 12 outer waters": -14.5}, "species": [{"species": "[Pb(H₂O)₆]²⁺", "spin": "singlet", "coordination_number": 6, "shape": "distorted pentagonal pyramidal", "bonds_to_the_centre": [{"donor": "H₂O", "B3LYP-D4_lengths_Å": [2.496, 2.624, 2.641, 2.651, 2.682, 2.748], "ωB97M-V_bond_orders": [0.26, 0.2, 0.2, 0.19, 0.18, 0.15]}], "ωB97M-V_charges_e": {"Pb": 1.35, "H₂O, on average": 0.11}, "most_positive_proton": {"on": "O", "ωB97M-V_charge_e": 0.43, "B3LYP-D4_bond_length_Å": 0.972}, "ωB97M-V_levels_eV": {"highest filled": -10.929, "lowest empty": 0.47}, "ωB97M-V_dipole_D": 7.43, "ωB97M-V_SMD_solvation_energy_kJ_per_mol": -942.1, "CCSD_T1_diagnostic": 0.0107, "B3LYP-D4_zero_point_energy_kJ_per_mol": 370.8, "symmetry_number": 5, "searched": {"relaxations by the learned potential": 264, "constitutions ranked by DFT": 13, "forms that DFT began to relax": 8}, "other_forms": [{"form": "[Pb(H₂O)₅]²⁺", "spin": "singlet", "shape": "square pyramidal", "donors": {"H₂O": 5}, "free_energy_above_it_with_no_outer_waters_kJ_per_mol": {"ωB97M-V": -4.6, "PBE0-D3(BJ)": -6.3, "r²SCAN-D4": -2.1, "LC-ωPBE-D3(BJ)": -7.9}}, {"form": "[Pb(H₂O)₄]²⁺", "spin": "singlet", "shape": "seesaw", "donors": {"H₂O": 4}, "free_energy_above_it_with_no_outer_waters_kJ_per_mol": {"ωB97M-V": -4.3, "PBE0-D3(BJ)": -5.6, "r²SCAN-D4": 0.9, "LC-ωPBE-D3(BJ)": -10.1}}, {"form": "[Pb(H₂O)₃]²⁺", "spin": "singlet", "shape": "trigonal pyramidal", "donors": {"H₂O": 3}, "free_energy_above_it_with_no_outer_waters_kJ_per_mol": {"ωB97M-V": -1.7, "PBE0-D3(BJ)": -2.8, "r²SCAN-D4": 7.3, "LC-ωPBE-D3(BJ)": -9.8}}], "forms_compared_with_outer_waters": {"about": "Each is from its own search, and as DFT left it. Their free energies are by ωB97M-V and the learned potential's vibrations, and are unsure by about 10 kJ/mol. ", "forms": [{"form": "[Pb(H₂O)₆]²⁺", "spin": "singlet", "shape": "pentagonal pyramidal", "donors": {"H₂O": 6}, "free_energy_kJ_per_mol": 0}, {"form": "[Pb(H₂O)₅]²⁺", "spin": "singlet", "shape": "square pyramidal", "donors": {"H₂O": 5}, "free_energy_kJ_per_mol": 2}, {"form": "[Pb(H₂O)₇]²⁺", "spin": "singlet", "shape": "pentagonal bipyramidal", "donors": {"H₂O": 7}, "free_energy_kJ_per_mol": 9}]}, "its_clusters_with_outer_waters": [{"hydrogen_bonds_given_to_the_outer_waters": 11, "hydrogen_bonds_taken_from_them": 6, "ωB97M-V_charge_on_them_e": 0.38, "B3LYP-D4_bonds_to_the_centre_Å": {"H₂O": [2.484, 2.65, 2.679, 2.708, 2.711, 2.745]}, "ωB97M-V_chemical_potential_less_that_with_no_outer_waters_kJ_per_mol": 3.3}, {"its_form_in_this_cluster": {"form": "[Pb(H₂O)₅]²⁺", "spin": "singlet", "shape": "square pyramidal", "donors": {"H₂O": 5}}, "hydrogen_bonds_given_to_the_outer_waters": 10, "hydrogen_bonds_taken_from_them": 4, "ωB97M-V_charge_on_them_e": 0.47, "B3LYP-D4_bonds_to_the_centre_Å": {"H₂O": [2.477, 2.546, 2.612, 2.627, 2.678]}, "ωB97M-V_chemical_potential_less_that_with_no_outer_waters_kJ_per_mol": 5.2}]}, {"species": "C₂H₃O₂⁻", "spin": "singlet", "ωB97M-V_most_negative_donor's_charge_e": -0.8, "ωB97M-V_levels_eV": {"highest filled": -9.431, "lowest empty": 1.207}, "ωB97M-V_dipole_D": 5.56, "ωB97M-V_SMD_solvation_energy_kJ_per_mol": -301.2, "CCSD_T1_diagnostic": 0.0168, "B3LYP-D4_zero_point_energy_kJ_per_mol": 126.5, "symmetry_number": 1, "searched": {"relaxations by the learned potential": 132, "constitutions ranked by DFT": 1, "forms that DFT began to relax": 1}, "its_clusters_with_outer_waters": [{"hydrogen_bonds_given_to_the_outer_waters": 0, "hydrogen_bonds_taken_from_them": 5, "ωB97M-V_charge_on_them_e": -0.38, "ωB97M-V_chemical_potential_less_that_with_no_outer_waters_kJ_per_mol": -10.3}, {"hydrogen_bonds_given_to_the_outer_waters": 0, "hydrogen_bonds_taken_from_them": 6, "ωB97M-V_charge_on_them_e": -0.39, "ωB97M-V_chemical_potential_less_that_with_no_outer_waters_kJ_per_mol": -15.6}, {"hydrogen_bonds_given_to_the_outer_waters": 0, "hydrogen_bonds_taken_from_them": 5, "ωB97M-V_charge_on_them_e": -0.39, "ωB97M-V_chemical_potential_less_that_with_no_outer_waters_kJ_per_mol": -14.6}]}, {"species": "[Pb(C₂H₃O₂)(H₂O)₃]⁺", "spin": "singlet", "coordination_number": 5, "shape": "irregular, and nearest to square pyramidal", "opposite_each_other": ["H₂O and H₂O"], "bonds_to_the_centre": [{"donor": "carboxyl O of C₂H₃O₂", "B3LYP-D4_lengths_Å": [2.439, 2.615], "ωB97M-V_bond_orders": [0.3, 0.21]}, {"donor": "H₂O", "B3LYP-D4_lengths_Å": [2.581, 2.613, 2.62], "ωB97M-V_bond_orders": [0.22, 0.21, 0.21]}], "ωB97M-V_charges_e": {"Pb": 1.33, "C₂H₃O₂": -0.67, "H₂O, on average": 0.11}, "most_positive_proton": {"on": "O", "ωB97M-V_charge_e": 0.427, "B3LYP-D4_bond_length_Å": 0.972}, "ωB97M-V_levels_eV": {"highest filled": -10.162, "lowest empty": 0.586}, "ωB97M-V_dipole_D": 10.1, "ωB97M-V_SMD_solvation_energy_kJ_per_mol": -345.3, "CCSD_T1_diagnostic": 0.0148, "B3LYP-D4_zero_point_energy_kJ_per_mol": 315.4, "symmetry_number": 1, "searched": {"relaxations by the learned potential": 528, "constitutions ranked by DFT": 63, "forms that DFT began to relax": 12}, "other_forms": [{"form": "[Pb(C₂H₃O₂)(H₂O)₄]⁺", "spin": "singlet", "shape": "square pyramidal", "donors": {"carboxyl O of C₂H₃O₂": 1, "H₂O": 4}, "free_energy_above_it_with_no_outer_waters_kJ_per_mol": {"ωB97M-V": 15.4, "PBE0-D3(BJ)": 13.2, "r²SCAN-D4": 11.7, "LC-ωPBE-D3(BJ)": 18.6}}, {"form": "[Pb(C₂H₃O₂)(H₂O)₂]⁺", "spin": "singlet", "shape": "pyramidal, with the ion at the apex", "donors": {"carboxyl O of C₂H₃O₂": 2, "H₂O": 2}, "free_energy_above_it_with_no_outer_waters_kJ_per_mol": {"ωB97M-V": 1.4, "PBE0-D3(BJ)": 0.7, "r²SCAN-D4": 3.9, "LC-ωPBE-D3(BJ)": -1.3}}], "B3LYP-D4_harmonic_wavenumbers_cm⁻¹": "100i 30 42 45 56 72 73 79 86 112 118 130 168 183 195 229 316 340 367 390 409 441 468 615 681 958 1017 1048 1346 1399 1422 1463 1534 1568 1572 1573 3045 3130 3167 3750 3750 3752 3827 3829 3831", "B3LYP-D4_atoms_Å": "Pb 0.000 0.000 0.000; O -0.553 -0.256 2.361; C -1.371 0.721 2.455; C -2.058 0.967 3.774; O -1.620 1.449 1.453; H -2.474 1.982 3.822; H -1.363 0.796 4.609; H -2.883 0.242 3.871; O -2.050 -1.621 0.020; O 1.309 -2.105 0.719; O 1.843 1.362 1.270; H 2.237 -2.071 0.431; H -2.186 -1.954 0.922; H 1.967 1.015 2.168; H -1.896 -2.415 -0.518; H 1.351 -2.174 1.687; H 2.717 1.291 0.851", "forms_compared_with_outer_waters": {"about": "Each is from its own search, and as DFT left it. Their free energies are by ωB97M-V and the learned potential's vibrations, and are unsure by about 10 kJ/mol. ", "forms": [{"form": "[Pb(C₂H₃O₂)(H₂O)₃]⁺", "spin": "singlet", "shape": "square pyramidal", "donors": {"carboxyl O of C₂H₃O₂": 2, "H₂O": 3}, "free_energy_kJ_per_mol": 0}, {"form": "[Pb(C₂H₃O₂)(H₂O)₄]⁺", "spin": "singlet", "shape": "square pyramidal", "donors": {"carboxyl O of C₂H₃O₂": 1, "H₂O": 4}, "free_energy_kJ_per_mol": 16}, {"form": "[Pb(C₂H₃O₂)(H₂O)₅]⁺", "spin": "singlet", "shape": "pentagonal pyramidal", "donors": {"carboxyl O of C₂H₃O₂": 1, "H₂O": 5}, "free_energy_kJ_per_mol": 18}]}, "its_clusters_with_outer_waters": [{"hydrogen_bonds_given_to_the_outer_waters": 6, "hydrogen_bonds_taken_from_them": 4, "ωB97M-V_charge_on_them_e": 0.24, "B3LYP-D4_bonds_to_the_centre_Å": {"carboxyl O of C₂H₃O₂": [2.413, 2.819], "H₂O": [2.53, 2.584, 2.6]}, "ωB97M-V_chemical_potential_less_that_with_no_outer_waters_kJ_per_mol": 4.8}], "the_first_cluster's_B3LYP-D4_atoms_Å": "Pb 0.000 0.000 0.000; O 0.089 -0.337 2.388; C -1.015 0.163 2.813; C -1.244 0.177 4.303; O -1.865 0.633 2.018; H -2.267 0.486 4.548; H -0.531 0.883 4.760; H -1.035 -0.818 4.723; O -0.677 -2.508 0.101; O 2.333 -0.966 0.162; O 1.145 2.162 0.833; H 2.625 -1.170 -0.760; H -0.225 -3.109 0.750; H 2.042 1.885 1.129; H -0.368 -2.741 -0.811; H 2.913 -0.251 0.521; H 1.269 2.659 -0.014; O 0.455 -4.062 1.998; H 1.387 -3.738 2.060; H 0.523 -4.998 1.759; O 2.490 -0.566 3.669; H 1.570 -0.467 3.323; H 2.767 -1.431 3.301; O 3.487 0.977 1.671; H 3.244 0.479 2.497; H 4.393 1.296 1.790; O 0.117 -2.598 -2.494; H 1.051 -2.302 -2.511; H -0.407 -1.813 -2.774; O 1.177 3.376 -1.614; H 1.885 3.047 -2.189; H 0.351 2.950 -1.952; O -3.795 -0.465 -1.545; H -3.037 -0.566 -2.162; H -3.675 -1.174 -0.868; O -2.951 1.858 -0.372; H -3.328 1.021 -0.749; H -2.584 1.587 0.490; O 2.897 -2.860 2.063; H 3.716 -3.347 1.889; H 2.768 -2.255 1.292; O -1.178 2.189 -2.410; H -1.795 2.143 -1.629; H -1.620 2.769 -3.049; O 2.821 -1.707 -2.408; H 3.487 -2.401 -2.533; H 3.051 -1.018 -3.051; O -3.372 -2.360 0.418; H -3.767 -3.222 0.220; H -2.396 -2.492 0.315; O -1.517 -0.448 -3.215; H -1.314 0.495 -2.996; H -1.731 -0.451 -4.160"}], "run_times": ["a search by a learned potential (OrbMol-v2, with a cheap continuum), with single points by B3LYP-D4 in C-PCM water in PySCF, 4 runs (3 to 25 atoms): 18 to 299 s each on 8 vCPUs (AMD EPYC, Intel Xeon).", "relaxation of the likeliest forms by B3LYP-D4 in C-PCM water, in PySCF, 7 runs (13 to 26 atoms): 137 to 572 s each on 8 vCPUs (AMD EPYC, Intel Xeon).", "a search by a learned potential (OrbMol-v2, with a cheap continuum), with single points and forces by B3LYP-D4 in C-PCM water in PySCF, 3 runs (22 to 26 atoms): 365 to 561 s each on 8 vCPUs (AMD EPYC, Intel Xeon).", "relaxation of the likeliest forms by B3LYP-D4 in C-PCM water, in PySCF, 2 runs (3 to 7 atoms): 17 to 29 s each on 4 vCPUs (AMD EPYC).", "vibrations by B3LYP-D4 in C-PCM water, in PySCF, 5 runs (3 to 13 atoms): 5 to 364 s each on 4 vCPUs (AMD EPYC, Intel Xeon).", "def2-TZVPD single points in PySCF, in four functionals in SMD water, and in ωB97M-V also in C-PCM and a vacuum, 15 runs (3 to 23 atoms): 11 to 859 s each on 4 vCPUs (AMD EPYC, Intel Xeon).", "vibrations by B3LYP-D4 in C-PCM water, in PySCF, 5 runs (14 to 20 atoms): 172 to 355 s each on 16 vCPUs (AMD EPYC, Intel Xeon).", "a search for forms with more bound waters by a learned potential (OrbMol-v2, with a cheap continuum), with single points by B3LYP-D4 in C-PCM water in PySCF, 2 runs (22 to 26 atoms): 85 to 165 s each on 8 vCPUs (AMD EPYC).", "a search of outer waters by a learned potential (OrbMol-v2, with a cheap continuum), 12 runs (43 to 59 atoms): 512 to 1,205 s each on 32 vCPUs (AMD EPYC, Intel Xeon).", "relaxation with outer waters by B3LYP-D4 in C-PCM water, in PySCF, 12 runs (43 to 59 atoms): 378 to 1,515 s each on 16 vCPUs (AMD EPYC, Intel Xeon).", "def2-TZVPD single points in PySCF, in three functionals in SMD water, 5 runs (52 to 55 atoms): 645 to 994 s each on 16 vCPUs (AMD EPYC, Intel Xeon).", "def2-TZVPD single points in PySCF, in three functionals in SMD water, 4 runs (56 to 59 atoms): 743 to 786 s each on 32 vCPUs (AMD EPYC).", "vibrations with outer waters by B3LYP-D4 in C-PCM water, in PySCF, 9 runs (43 to 55 atoms): 1,061 to 2,159 s each on 32 vCPUs (AMD EPYC, Intel Xeon).", "def2-TZVPD single points in PySCF, in three functionals in SMD water, 3 runs (43 atoms): 897 to 1,159 s each on 8 vCPUs (AMD EPYC)."]}